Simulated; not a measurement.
{"formula": "AgCu2F8", "space_group": "P2_1/c", "property": "electric field gradients and quadrupole couplings", "method": {"name": "r²SCAN", "program": "dft", "known_error": "In our tests on 74 crystals, none a known magnet or with a U, 83 quadrupole couplings lay typically 10% from the measured ones, but small ones can be far off, and in four salts with nearly degenerate d orbitals Fe's Mössbauer splittings were mostly 1.6 to 3 times too large."}, "notes": ["The gradients are for atoms at rest. Vzz is the tensor's principal value of largest size. A coupling is the size of eQVzz/h, for the isotope's tabulated quadrupole moment Q (Stone, IAEA, INDC(NDS)-0833, 2021). A site's number counts its element's sites in the structure's order.", "The gradients are those of the magnetic state, whose order, uneven filling of the orbitals or slight distortion can give a site a gradient or an asymmetry that the structure's symmetry forbids. Where it makes a site's atoms differ, the largest is given. An NQR line leaves out the hyperfine field of that order, which would split it.", "The remaining notes are on the crystal's structure and ground state.", "r²SCAN can choose the wrong magnetic order, or give one to a crystal that really has none."], "caution": "The crystal's structure or ground state is in some doubt; see the notes after the results.", "values": {"sites": {"Ag": {"Vzz_1e21_V_per_m2": -19.3, "asymmetry": 0.13}, "Cu": {"Vzz_1e21_V_per_m2": -23.2, "asymmetry": 0.03, "Vzz_axis": "at 90° to its shortest bond (to F)", "isotope": "63Cu", "quadrupole_coupling_size_MHz": 124, "highest_NQR_line_MHz": 61.8}, "F1": {"Vzz_1e21_V_per_m2": 21.7, "asymmetry": 0.14}, "F2": {"Vzz_1e21_V_per_m2": 18.7, "asymmetry": 0.55}, "F3": {"Vzz_1e21_V_per_m2": 22.5, "asymmetry": 0.03}, "F4": {"Vzz_1e21_V_per_m2": 20.1, "asymmetry": 0.54}}}, "structure": {"cell": {"a": 5.097, "b": 10.473, "c": 6.442, "beta": 127.36}, "sites": [["Ag", "2a", 0, 0, 0], ["Cu", "4e", 0.2786, 0.1871, 0.5478], ["F", "4e", -0.0034, 0.7165, 0.724], ["F", "4e", 0.1028, 0.0443, 0.3603], ["F", "4e", 0.4513, 0.1755, 0.2387], ["F", "4e", 0.4565, 0.5909, 0.6706]], "relaxed_in": "r²SCAN", "starting_structure": "a guess, made by putting other elements into another crystal's structure, and relaxing or resizing it with learned potentials"}, "ground_state": {"method": "r²SCAN", "program": "dft", "energy_above_hull_meV_per_atom": 107, "magnetic_order": "antiferromagnetic"}, "notes_on_the_results": {"notes": ["Among the atoms of Cu, Vzz lies along 2 different directions.", "By Löwdin's projections, Cu's d orbitals hold 8.96 electrons, and dxy + dx²−y² − (dxz + dyz)/2 − dz² is −0.88, with z along the axis of Vzz. These counts move charge from anions to cations, so they compare only between sites with like neighbours, and to about 0.03 electron. A positive imbalance makes Vzz more positive, but uneven p orbitals, which aren't counted, often outweigh it.", "The remaining notes are on the crystal's structure and ground state.", "Without a U, the gap in r²SCAN of a compound with moments on an open d shell can be several times too narrow."]}, "run_times": {"this_property": ["r²SCAN single point with electric field gradients (44 atoms, 72 k-points, spin-polarised): 3.6 min on 16 vCPUs (AMD EPYC).", "r²SCAN single point (44 atoms, 72 k-points, spin-polarised): 3.9 min on 16 vCPUs (AMD EPYC).", "Together these used 2.0 vCPU-hours."]}}